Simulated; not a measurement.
{"formula": "LaRhAgGa2", "space_group": "P4/nmm", "property": "optical response and colour of a metal", "method": {"name": "r²SCAN", "program": "dft", "known_error": "In our tests on 21 metals, its reflectance near 633 nm missed the measured one by 4 percentage points in the median, but by 19 to 28 in copper, TiN and AuAl₂, and in an earlier test by 38 in VN."}, "notes": ["The spectrum is that of independent particles, without local fields or spin–orbit coupling. The free electrons' damping isn't calculated, but taken as 0.1 eV. The transitions between bands are smeared by 0.1 eV, and their lifetimes, which would smooth peaks and dips, are left out.", "A reflectance is a flat surface's at normal incidence, and the colour is that of its mirror reflection in daylight. They and ε are means over polarisations. The film is free-standing and has that mean ε, and the sunlight is AM1.5G. The sphere is far smaller than the wavelength, and a value for a range is a mean over photon energy.", "r²SCAN puts the filled d bands of Ag too high, so any transitions from them begin too low, in a true metal by some tenths of an eV. r²SCAN misplaces the f levels of La, so the transitions from or to them are unreliable.", "The lowest plasmon is taken as the first energy at which ε₁ rises through zero with an ε₂ under 2, or under 5 if that zero is sharp. The strongest peak of energy loss can lie far higher. Over 8 eV ε₁ often grazes zero, so the plasmon can be many eV wide, and another zero could have counted. Its energy hasn't been tested against measurement."], "values": {"unscreened_plasma_energy_of_free_electrons_eV": 4.38, "least_unscreened_plasma_energy_over_polarisations_eV": 3.91, "polarisation_of_plasmon_and_onset": "across c", "lowest_plasmon_eV": 12.6, "interband_onset_eV": null, "reflectance_percent": {"450 nm": 50, "550 nm": 56, "633 nm": 57, "650 nm": 58}, "permittivity_at_633_nm": {"ε1": -7.1, "ε2": 16}, "interband_ε2": {"0.5 eV": 75, "0.75 eV": 45, "1 eV": 37, "1.25 eV": 26, "1.5 eV": 25, "2 eV": 15, "3 eV": 9.6, "5 eV": 6.3}, "plasmonic_quality_−ε1/ε2_at_633_nm": 0.44, "colour_CIELAB": {"L*": 79, "a*": -1, "b*": 5, "C*": 5}, "sunlight_absorbed_by_an_opaque_piece_percent": 38, "daylight_through_a_10_nm_film_percent": 30, "width_of_hyperbolic_range_eV": 0.0, "absorption_of_a_small_sphere_in_water_um2_per_um3": {"400 to 700 nm": 20, "700 to 1350 nm": 5.6}, "mean_interband_ε2_from_800_to_2500_nm": 39}, "structure": {"origin_choice": 2, "cell": {"a": 4.362, "c": 10.525}, "sites": [["La", "2c", 0.25, 0.25, 0.234], ["Rh", "2a", 0.75, 0.25, 0], ["Ag", "2c", 0.25, 0.25, 0.6405], ["Ga", "2b", 0.75, 0.25, 0.5], ["Ga", "2c", 0.25, 0.25, 0.8887]], "relaxed_in": "r²SCAN", "starting_structure": "a calculated one from the Open Quantum Materials Database"}, "ground_state": {"method": "r²SCAN", "program": "dft", "energy_above_hull_meV_per_atom": 49, "magnetic_order": "none"}, "notes_on_the_results": {"notes": ["The free electrons' plasma energy is 4.38 eV (4.6 across c and 3.9 along c). The plasmon is given for light polarised across c, where the crystal conducts best. That polarisation's ε₁ first rises through zero at 5.69 eV, but with an ε₂ of 4.7 that is too damped to count as a plasmon. With such a loss a zero counts only if its width is under a fifth of its energy, and this one's width is 4.39 eV. The lowest zero that is sharp, or has little loss, is the plasmon at 12.60 eV.", "For light polarised across c, the ε₂ of the transitions between bands is already over 1 at 0.3 eV, the lowest energy that is looked at, so no onset is given. A clear window, in which it stays under 1 just above the plasmon, is looked for only where the plasmon lies under 5 eV.", "At 633 nm, by axis, ε is −10 + 20i across c and −0.44 + 8.2i along c. Depending on the polarisation, it reflects 65% across c and 40% along c, a contrast of 25 points.", "The absorption of a small sphere of it in water has no strong, clear peak between 0.5 and 5 eV, but rises to 81 μm² per μm³ by 5 eV. The sphere's plasmon needs ε₁ near −3.5 and a small ε₂.", "From 1.98 eV to 4.43 eV, ε₁ is negative for one polarisation and positive for another, and that is the widest of several such stretches. But to count as hyperbolic it has to be larger in size than ε₂ in both, and no such range is 0.05 eV wide. Within that stretch it comes nearest at 2.60 eV, where ε is −6.0 + 10i across c and 4.0 + 11i along c."]}, "run_times": {"this_property": ["r²SCAN single point with independent-particle optics (10 atoms, 294 k-points, 147-point k-mesh for the optics, 168 bands, k·p interpolation between the k-points): 2.5 min on 4 vCPUs (Intel Xeon)."]}}